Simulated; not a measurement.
{"formula": "Zr2VS4", "space_group": "C2/m", "property": "magnetic moments under pressure", "method": {"name": "r²SCAN, from cells of slightly less and more volume with the shape and atoms relaxed, at 0 K", "program": "dft", "known_error": "In our tests of r²SCAN on three strongly magnetic metals, the net moment's fall with pressure was within 12% of the measured one in two of them, but three times too small in YFe₂, and in 29 crystals whose d ln m/d ln V was 1 or more, another meta-GGA found no magnetic order in half, and typically differed by a factor of two in the rest."}, "notes": ["The remaining notes are on the crystal's structure and ground state.", "Without a U, r²SCAN can turn an insulating sulfide or selenide with moments into a metal, as r²SCAN did GaV₄S₈ in our tests, though most such metals had no gap in HSE06 either.", "r²SCAN can give a metal moments that are too large, or that the real one lacks, and can choose the wrong order."], "values": {"log_moment_slope_with_log_volume": 1.04, "hydrostatic_bulk_modulus_GPa": 83.5}, "structure": {"cell": {"a": 13.625, "b": 3.533, "c": 6.251, "beta": 117.4}, "sites": [["Zr", "4i", 0.2578, 0, 0.2466], ["V", "2a", 0, 0, 0], ["S", "4i", 0.1166, 0, 0.7948], ["S", "4i", 0.3781, 0, 0.7179]], "relaxed_in": "r²SCAN", "starting_structure": "a calculated one from the Alexandria database"}, "ground_state": {"method": "r²SCAN", "program": "dft", "energy_above_hull_meV_per_atom": 27, "magnetic_order": "antiferromagnetic"}, "notes_on_the_results": {"notes": ["With 2% less and more volume (steps of 0.02 in ln V), and the shape and atoms relaxed, in the same magnetic order, the pressure changes by +1.75 and −1.59 GPa, which is a bulk modulus of 83.5 GPa. Each 1% of volume changes a by 0.32%, b by 0.33% and c by 0.33%, and the angles too.", "The integral of the spin density's size, which is 0.41 μB per atom, changes by −2.07% when squeezed and by +2.07% when stretched, so d ln m/d ln V is 1.04."]}, "run_times": {"this_property": ["r²SCAN relaxation in a fixed cell, 9 runs (28 atoms, 168 k-points, spin-polarised): from 2.0 min to 6.2 min (both of those: 4 steps) on 16 vCPUs, summing to 37 min."]}}